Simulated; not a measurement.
{"formula": "LuPO4", "space_group": "I4_1/amd", "property": "effective masses", "method": {"name": "r²SCAN without spin–orbit coupling or phonons, as the bare bands' conductivity masses, averaged over each edge's carriers at 300 K", "program": "The DFT code and BoltzTraP2 26.3.1", "known_error": "We have no test on bands as narrow as its holes', whose masses depend strongly on the functional, and whose real carriers often hop as small polarons, while in our tests the electrons' masses of 12 semiconductors were 8% off HSE06's."}, "notes": ["A carrier's mass is the harmonic mean over directions.", "The distance to the next band is the least at one k-point, among the states within 0.1 eV of the edge.", "r²SCAN puts lutetium's filled 4f level too high, so it may form the valence top here or mix into it, where a real crystal's doesn't.", "The remaining notes are on the crystal's structure and ground state.", "The gap in r²SCAN is typically 20 to 30% too narrow, by our tests."], "values": {"electron_mass_mₑ": 0.48, "electron_masses_by_direction_mₑ": {"in the ab plane": 0.47, "along c": 0.51}, "electron_density_of_states_mass_mₑ": 0.47, "effective_density_of_conduction_states_at_300_K_per_cm3": 8.2e+18, "conduction_bottom_at": "Γ", "distance_to_the_next_conduction_band_eV": 0.45, "hole_mass_mₑ": 3.4, "hole_masses_by_direction_mₑ": {"in the ab plane": 2.6, "along c": 7.9}, "hole_density_of_states_mass_mₑ": 4.4, "effective_density_of_valence_states_at_300_K_per_cm3": 2.3e+20, "valence_top_at": "Γ", "distance_to_the_next_valence_band_eV": 0.0}, "structure": {"origin_choice": 2, "cell": {"a": 6.796, "c": 5.955}, "sites": [["Lu", "4a", 0, 0.75, 0.125], ["P", "4b", 0, 0.25, 0.375], ["O", "16h", 0, 0.0733, 0.213]], "relaxed_in": "r²SCAN", "starting_structure": "a measured one from the Crystallography Open Database"}, "ground_state": {"method": "r²SCAN", "program": "dft", "energy_above_hull_meV_per_atom": 0, "magnetic_order": "none"}, "run_times": {"this_property": ["r²SCAN single point with band energies, 2 runs (12 atoms, 4×4×4 k-mesh): 7 s (bands at 15 k-points) and 9 s (bands at 46 k-points) on 4 vCPUs (AMD EPYC).", "r²SCAN single point with band energies, 4 runs (12 atoms, 4×4×4 k-mesh): from 8 s (bands at 231 k-points) to 16 s (bands at 320 k-points) on 16 vCPUs (AMD EPYC), summing to 44 s.", "BoltzTraP2, band interpolation and Boltzmann transport (12 atoms, 6 bands, 517 irreducible k-points): 26 s on 4 vCPUs (AMD EPYC).", "Together these used 15 vCPU-minutes."]}}